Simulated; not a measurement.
{"formula": "Cu3TeS", "space_group": "P2_1/m", "property": "orbital make-up of the electronic states", "method": {"name": "r²SCAN+rVV10, with Löwdin's projections of the states", "program": "our DFT code", "known_error": "In our tests on 61 crystals, our DFT code and VASP agreed within 0.05 eV on a centre and 1 point on a share nine times in ten, but another choice of orbitals often changes a share by 10 to 60% of itself, and typically moves a centre by 0.1 eV, or by 0.3 for an early metal's d and 0.7 for a metal's p."}, "notes": ["Our DFT code projects the states on free atoms' orbitals, made orthogonal by Löwdin's method, and our own script averages over energy, so counts and shares are approximate.", "A shell's centre is the mean energy of the middle 80% of its filled states, over all its element's atoms, and its marks are the means around their 10% and 90% points. Its count includes its share of the bonds, so a formally empty shell has one too.", "Energies are from the Fermi level, and states are counted down to −12 eV, or −17 for Te 5s, Te 5p and S 3p. A shell may have gaps between its marks, so its centre is a mean and needn't be a level. Weight in a distant band can pull a mark far out, and the centre too.", "Densities of states are of both spins, and are converged to about 5%, except beside narrow peaks and in dips. Those at the Fermi level are averaged over about 0.1 eV, so beside a steep edge they take in its tail.", "The rest of the states lies in shells that aren't named, such as most elements' outer s, or in no orbital, as between the atoms. Most metals' empty p shells aren't projected on, so their neighbours' counts and shares take in part of that weight.", "These states are calculated without spin–orbit coupling, which would split Te 5p."], "caution": "The crystal's structure or ground state is in some doubt; see the notes after the results.", "structure": {"cell": {"a": 5.409, "b": 4.105, "c": 8.151, "beta": 90.73}, "sites": [["Cu", "2e", 0.0055, 0.25, 0.3075], ["Cu", "2e", 0.4966, 0.25, 0.3069], ["Cu", "2e", 0.5769, 0.25, 0.8832], ["Te", "2e", 0.2446, 0.25, 0.604], ["S", "2e", 0.2419, 0.25, 0.0852]], "relaxed_in": "r²SCAN+rVV10", "starting_structure": "a calculated one from the Alexandria database"}, "values": {"filled_shells": {"Cu 3d": {"electrons_per_atom": 9.7, "centre_eV": -2.63, "lower_mark_eV": -4.2, "upper_mark_eV": -1.4}, "Te 5s": {"electrons_per_atom": 1.8, "centre_eV": -12.0, "lower_mark_eV": -12.8, "upper_mark_eV": -6.7}, "Te 5p": {"electrons_per_atom": 4.7, "centre_eV": -3.75, "lower_mark_eV": -6.2, "upper_mark_eV": -0.6}, "S 3p": {"electrons_per_atom": 4.9, "centre_eV": -4.01, "lower_mark_eV": -6.1, "upper_mark_eV": -0.6}}, "states_at_the_fermi_level_per_eV_per_atom": 0.55, "mean_states_per_eV_per_atom_in_ranges_from_the_fermi_level": {"−1.5 to 0 eV": 0.78, "−0.3 to 0 eV": 0.6, "0 to 0.3 eV": 0.43, "0 to 1.5 eV": 0.13}, "shares_at_the_fermi_level_percent": {"Cu 3d": 39, "Te 5p": 33, "S 3p": 23, "Te 5s": 1, "the rest": 5}, "states_at_the_fermi_level_per_eV_per_atom_of_its_element": {"Cu 3d": 0.36, "Te 5s": 0.016, "Te 5p": 0.9, "S 3p": 0.63}}, "ground_state": {"method": "r²SCAN+rVV10", "program": "our DFT code", "energy_above_hull_meV_per_atom": 78, "magnetic_order": "none"}, "notes_on_the_results": {"notes": ["Within 1.5 eV of the Fermi level the density of states, per eV and atom and averaged over about 0.1 eV, is highest (1.08) at −1.45 eV. Within 1.5 eV of the Fermi level it is lowest (0.000) at the upper end of that range.", "The remaining notes are on the crystal's structure and ground state.", "The crystal's relaxation moved far from the starting structure.", "The crystal's strongest bonds, judged by their lengths, formed layers before its relaxation, and now form a three-dimensional network.", "Started from a learned potential's guess instead, DFT relaxes the crystal into another form, with space group P2_1/m and 18.81 Å³ per atom, which is 19 meV per atom lower, and which the energy above the hull doesn't count."]}, "run_times": {"this_property": ["Our DFT code, r²SCAN+rVV10 single point with density of states (10 atoms, 315 k-points, 1,536-point k-mesh for the density of states): 42 s on 16 vCPUs (AMD EPYC)."]}}